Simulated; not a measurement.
{"formula": "SrCuAlSe3", "space_group": "P2_1/m", "property": "spin–orbit splittings at the band edges", "method": {"name": "r²SCAN with spin–orbit coupling", "program": "dft", "known_error": "In our tests on 11 semiconductors with no atom heavier than tellurium, r²SCAN's split-off energies were typically 5% under the measured ones (in Carrier and Wei, arXiv:cond-mat/0403409), while its gaps are usually too narrow, and its spin splittings have had only one test against measurement (Sakano et al., arXiv:1205.3005)."}, "notes": ["The bands, and so the gap, were made self-consistent with spin–orbit coupling, with no atom moved.", "The crystal has an inversion, which with time reversal keeps every level twofold, so no band's spins are split.", "Coordinates of k are in the reciprocal axes of the conventional cell.", "The remaining notes are on the crystal's structure and ground state.", "r²SCAN puts Cu's and Ag's filled d levels too high, so such a compound's gap is typically 0.6 to 1.1 eV too narrow, and can close."], "values": {"r²SCAN_gap_without_the_coupling_eV": 1.17, "r²SCAN_gap_with_the_coupling_eV": 1.16, "valence_top_at": "Γ", "conduction_bottom_at": "zone-boundary point k = (0, 0, 0.5)", "valence_spin_splitting_meV": 0, "valence_spin_splitting_coefficient_α_eV_Å": 0, "conduction_spin_splitting_meV": 0, "conduction_spin_splitting_coefficient_α_eV_Å": 0}, "structure": {"cell": {"a": 8.087, "b": 3.926, "c": 8.738, "beta": 105.47}, "sites": [["Sr", "2e", 0.1955, 0.25, 0.2542], ["Cu", "2e", 0.0667, 0.25, 0.5783], ["Al", "2e", 0.6674, 0.25, 0.1502], ["Se", "2e", 0.1213, 0.25, 0.8678], ["Se", "2e", 0.5529, 0.25, 0.8529], ["Se", "2e", 0.7532, 0.25, 0.4527]], "relaxed_in": "r²SCAN", "starting_structure": "a calculated one from the Open Quantum Materials Database"}, "ground_state": {"method": "r²SCAN", "program": "dft", "energy_above_hull_meV_per_atom": 95, "magnetic_order": "none"}, "notes_on_the_results": {"notes": ["Without the coupling, neither edge is a threefold level that lies clear of the other bands, so no split-off energy is given."]}, "run_times": {"this_property": ["r²SCAN+SOC single point with band energies (12 atoms, 36 k-points, with a search for the band edges over many further k-points): 17 s on 16 vCPUs (AMD EPYC)."]}}